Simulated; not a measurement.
{"formula": "Ca3AsN", "space_group": "Pnma", "property": "quasiparticle band gap", "method": {"name": "G₀W₀ from r²SCAN, without phonons or spin–orbit coupling, but for the values that name the coupling", "program": "dft", "known_error": "In our tests on 44 semiconductors without heavy atoms, none an oxide, G₀W₀ from r²SCAN missed the measured band gap by 0.15 eV on average, and was more often too wide."}, "notes": ["For the gap with spin–orbit coupling, each band edge is moved as the coupling moves it in r²SCAN.", "The DFT code gives the quasiparticle levels, and our own scripts extrapolate them in plane waves and k-points and interpolate them onto a denser mesh of k-points."], "structure": {"cell": {"a": 6.699, "b": 9.502, "c": 6.701}, "sites": [["Ca", "4c", 0.0062, 0.25, 0.0396], ["Ca", "8d", 0.2186, 0.0204, 0.7186], ["As", "4c", 0.4834, 0.25, -0.0019], ["N", "4a", 0, 0, 0]], "relaxed_in": "r²SCAN", "starting_structure": "a measured one from the Crystallography Open Database"}, "values": {"band_gap_eV": 2.12, "gap_type": "direct", "valence_top_at": "Γ", "conduction_bottom_at": "Γ", "least_direct_gap_eV": 2.12, "numerical_error_eV": 0.06, "quasiparticle_weight_at_valence_top": 0.75, "quasiparticle_weight_at_conduction_bottom": 0.78, "gap_between_the_same_states_in_r²SCAN_eV": 1.26, "gap_between_the_same_states_with_bare_exchange_eV": 7.8, "band_gap_with_spin_orbit_eV": 2.09, "least_direct_gap_with_spin_orbit_eV": 2.09}, "ground_state": {"method": "r²SCAN", "program": "dft", "energy_above_hull_meV_per_atom": 0, "band_gap_eV": 1.26, "magnetic_order": "none"}, "notes_on_the_results": {"notes": ["On 32 k-points, with the screening and the empty bands cut off at 100 eV, G₀W₀'s gap is an unconverged 1.83 eV. Extrapolating the mesh, from 18 and 32 points, changes that by +0.01 eV. Extrapolating the basis, by runs with harder PAW files and cutoffs of up to 260 eV on a coarser mesh, and by a remainder that is fitted to higher cutoffs in small cells, changes it by +0.28 eV. The numerical error is about ±0.06 eV, mostly from the basis."]}, "run_times": {"this_property": ["G₀W₀@r²SCAN quasiparticle energies with their ground state, 2 runs (20 atoms): 34 s (18 k-points, 1,069 bands, 100 eV screening cutoff) and 41 s (2 k-points, 2,153 bands, 165 eV screening cutoff) on 16 vCPUs (AMD EPYC).", "G₀W₀@r²SCAN quasiparticle energies with their ground state, 2 runs (20 atoms): 64 s (32 k-points, 1,069 bands, 100 eV screening cutoff) and 86 s (2 k-points, 4,161 bands, 260 eV screening cutoff) on 60 vCPUs (Intel Xeon).", "G₀W₀@r²SCAN quasiparticle energies with their ground state, 2 runs (20 atoms, 2 k-points): 21 s (1,069 bands, 100 eV screening cutoff) and 50 s (1,142 bands, 105 eV screening cutoff) on 4 vCPUs (AMD EPYC).", "r²SCAN single point with band energies (20 atoms, 24 k-points, bands at 12 k-points): 14 s on 4 vCPUs (AMD EPYC).", "r²SCAN+SOC single point with band energies (20 atoms, 24 k-points, with a search for the band edges over many further k-points): 34 s on 16 vCPUs (AMD EPYC).", "Together these used 3.1 vCPU-hours."]}}